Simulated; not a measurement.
{"formula": "Sr4NiO6", "space_group": "R-3c", "property": "surface energy and band edges", "of": {"face": "(0 1 -1 2)", "terminations": ["Sr, with NiO2 at 0.62 Å beneath it as cut", "O, with O at 0.62 Å and 2 Sr at 1.38 Å beneath it as cut"]}, "method": {"name": "r²SCAN+U (U = 2.4 eV on Ni) on a slab", "program": "dft"}, "notes": ["The cut breaks 21.5 Sr–O (2.43 to 2.70 Å) and 6.2 Ni–O (1.95 Å) bonds per nm², for the two new faces together.", "The slab's two sides differ, so its energy and stress are their means, and any pair of numbers is in the order of the terminations.", "With a U, the d or f electrons at a face may have several states, and no other was sought.", "The slab is bare and stoichiometric. A learned potential (PET-OMat) chose its cut.", "The remaining notes are on the crystal's structure and ground state.", "In a compound of low-spin Fe, Co or Ni without moments, the gap in r²SCAN+U can be too wide as well as too narrow."], "caution": "Some of these results are doubtful; see the notes after them.", "structure": {"cell": {"a": 9.574, "c": 11.827}, "sites": [["Sr", "6a", 0, 0, 0.25], ["Sr", "18e", 0.3717, 0, 0.25], ["Ni", "6b", 0, 0, 0], ["O", "36f", 0.0244, 0.1775, 0.4051]], "relaxed_in": "r²SCAN+U (U = 2.4 eV on Ni)", "starting_structure": "a guess, made by putting other elements into another crystal's structure, and relaxing or resizing it with learned potentials", "slab": {"atoms": 110, "thickness_A": 24.1, "surface_cell": {"a": 6.79, "b": 9.57, "gamma": 90.0}}}, "values": {"mean_surface_energy_J_per_m2": null, "ionisation_energy_eV": null, "electron_affinity_eV": null}, "ground_state": {"method": "r²SCAN+U", "program": "dft", "energy_above_hull_meV_per_atom": 18, "magnetic_order": "none"}, "notes_on_the_results": {"notes": ["As cut, the slab has an electric field inside, from a polar cut or from charge that passes between its sides, and it wasn't relaxed. Another termination of this face needn't have one. Such a field tilts a slab's levels, and makes its energy depend on its thickness. So its figures are unreliable, and none is given as a value."], "on_the_method": {"known_error": "None applies, since it gives no value."}}, "run_times": {"this_property": ["The learned potential PET-OMat, first guess at the structure, which DFT may not use (22 atoms): 8 s on 4 vCPUs (AMD EPYC).", "The learned potential PET-OMat, screening and relaxations of candidate slabs, 4 runs: from 54 s (at most 128 atoms, 1 face) to 3.9 min (at most 128 atoms, 12 faces) on 16 vCPUs (Intel Xeon), summing to 8.9 min.", "r²SCAN+U relaxation in a fixed cell, 7 runs (cell with vacuum): from 28 s (66 atoms, 6 k-points, 5 steps) to 5.4 min (132 atoms, 18 k-points, 6 steps) on 16 vCPUs (AMD EPYC), summing to 15 min.", "r²SCAN+U single point, 16 runs: from 16 s (66 atoms, 4 k-points, cell with vacuum) to 11 min (110 atoms, 48 k-points, cell with vacuum) on 16 vCPUs (AMD EPYC), summing to 37 min.", "r²SCAN+U single point, 3 runs (22 atoms): from 19 s (36 k-points) to 26 s (45 k-points) on 4 vCPUs (AMD EPYC), summing to 66 s.", "r²SCAN+U single point with band energies, 3 runs (bands at 17 k-points, cell with vacuum): from 89 s (110 atoms, 9 k-points) to 7.0 min (132 atoms, 32 k-points) on 16 vCPUs (AMD EPYC), summing to 11 min.", "r²SCAN+U single point with band energies, 2 runs (22 atoms, bands at 1 k-point): 12 s (3×3×3 k-mesh) and 14 s (32 k-points) on 4 vCPUs (AMD EPYC).", "HSE06 single point with band energies (22 atoms, 32 k-points, bands at 1 k-point): 29 s on 16 vCPUs (AMD EPYC).", "HSE06 single point, 3 runs (cell with vacuum): from 62 s (66 atoms, 4 k-points) to 8.1 min (88 atoms, 6 k-points) on 16 vCPUs (AMD EPYC), summing to 11 min.", "Together these used 22 vCPU-hours.", "These runs were for 6 cuts of its faces together."]}}